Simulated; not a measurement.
{"formula": "Cs3Y3ThTe8", "space_group": "R-3m", "property": "orbital make-up of the electronic states", "method": {"name": "r²SCAN+rVV10, with Löwdin's projections of the states", "program": "our DFT code", "known_error": "In our tests on 61 crystals, our DFT code and VASP agreed within 0.05 eV on a centre and 1 point on a share nine times in ten, but another choice of orbitals often changes a share by 10 to 60% of itself, and typically moves a centre by 0.1 eV, or by 0.3 for an early metal's d and 0.7 for a metal's p."}, "notes": ["Our DFT code projects the states on free atoms' orbitals, made orthogonal by Löwdin's method, and our own script averages over energy, so counts and shares are approximate.", "A shell's centre is the mean energy of the middle 80% of its filled states, over all its element's atoms, and its marks are the means around their 10% and 90% points. Its count includes its share of the bonds, so a formally empty shell has one too.", "Energies are from the valence-band top, and states are counted down to −12 eV, or −17 for Cs 5p, Y 4d, Th 6d, Te 5s and Te 5p. A shell may have gaps between its marks, so its centre is a mean and needn't be a level. Weight in a distant band can pull a mark far out, and the centre too.", "The shares of the highest filled and the lowest empty state are means over any states that are degenerate with them. Those within 0.3 eV can differ, since a flatter band nearby can outweigh that state.", "In reality the 5f states of Th are much changed by spin–orbit coupling and by correlation, which are left out, so their figures are only a rough guide.", "The rest of the states lies in shells that aren't named, such as most elements' outer s, or in no orbital, as between the atoms. Most metals' empty p shells aren't projected on, so their neighbours' counts and shares take in part of that weight.", "The empty d shell of Cs isn't projected on, so the other atoms' shares take in part of that weight.", "The d shells of Y and Th are wide enough to take in part of the neighbours' states, so their weight in the filled states can be too high.", "The f shell of Th is empty in the free atom, so its count is mixed in from other states, and its weight in the filled states depends much on the projection.", "These states are calculated without spin–orbit coupling, which would split Cs 5p, Te 5p, Th 5f and Th 6d.", "The remaining notes are on the crystal's structure and ground state.", "The gap in r²SCAN+rVV10 is typically 20 to 30% too narrow, by our tests.", "With spin–orbit coupling a gap in r²SCAN+rVV10 is usually too narrow, so it needn't be nearer the real one than the gap without."], "structure": {"cell": {"a": 8.934, "c": 26.972}, "sites": [["Cs", "9d", 0.5, 0, 0.5], ["Y", "9e", 0.5, 0, 0], ["Th", "3a", 0, 0, 0], ["Te", "6c", 0, 0, 0.2699], ["Te", "18h", 0.1639, 0.8361, 0.6021]], "relaxed_in": "r²SCAN+rVV10", "starting_structure": "a calculated one from the Alexandria database"}, "values": {"filled_shells": {"Cs 5p": {"electrons_per_atom": 6.0, "centre_eV": -8.55, "lower_mark_eV": -9.0, "upper_mark_eV": -8.4}, "Y 4d": {"electrons_per_atom": 1.8, "centre_eV": null, "lower_mark_eV": null, "upper_mark_eV": -1.0}, "Th 6d": {"electrons_per_atom": 2.4, "centre_eV": null, "lower_mark_eV": null, "upper_mark_eV": -1.2}, "Th 5f": {"electrons_per_atom": 0.6, "centre_eV": -0.89, "lower_mark_eV": -3.2, "upper_mark_eV": -0.3}, "Te 5s": {"electrons_per_atom": 1.7, "centre_eV": -10.06, "lower_mark_eV": -10.4, "upper_mark_eV": -9.0}, "Te 5p": {"electrons_per_atom": 4.7, "centre_eV": -1.54, "lower_mark_eV": -2.7, "upper_mark_eV": -0.6}}, "shares_within_0.3_eV_of_the_valence_band_top_percent": {"Te 5p": 87, "Th 5f": 6, "Y 4d": 3, "Th 6d": 1, "the rest": 2}, "shares_within_0.3_eV_of_the_conduction_band_bottom_percent": {"Y 4d": 49, "Th 6d": 25, "Te 5p": 9, "Th 5f": 2, "Te 5s": 1, "the rest": 15}, "shares_of_the_highest_filled_state_percent": {"Te 5p": 91, "Th 5f": 8, "the rest": 1}, "shares_of_the_lowest_empty_state_percent": {"Y 4d": 46, "Th 6d": 26, "Te 5p": 8, "the rest": 19}}, "ground_state": {"method": "r²SCAN+rVV10", "program": "our DFT code", "energy_above_hull_meV_per_atom": 2, "magnetic_order": "none"}, "notes_on_the_results": {"notes": ["Part of Y 4d lies far down, among the s bands, which pull its lower mark down to −8.4 eV, and can pull its centre too, which comes out at −2.21 eV, so neither is given as a value.", "Part of Th 6d lies far down, among the s bands, which pull its lower mark down to −9.1 eV, and can pull its centre too, which comes out at −2.57 eV, so neither is given as a value.", "The highest energy at which Cs 5p holds most of the states is −8.29 eV, and the next band begins 5.00 eV above that."]}, "run_times": {"this_property": ["Our DFT code, r²SCAN+rVV10 single point with density of states (15 atoms, 4×4×4 k-mesh, 8×8×8 k-mesh for the density of states): 33 s on 16 vCPUs (AMD EPYC)."]}}